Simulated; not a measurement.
{"material": "amorphous C₅₅Si₂₇N₁₁H₇ at 2.098 g/cm³", "nominal_atomic_percent": {"C": 55.0, "H": 7.0, "N": 11.0, "Si": 27.0}, "how_its_cells_were_made": "Learned potentials (NEPs) cooled 6 melts of about 106 atoms (starting temperature 3900 to 4000 K) at 8.6 to 35 K/ps, at the stated density. Of several coolings of each, the amorphous one of lowest energy was annealed by the learned potential PET-MAD. The amorphous ones were 3 from NEP89. VASP, in r²SCAN+rVV10 without spin, then relaxed each glass's atoms at 0 K. Springs hindered gas molecules from forming while it was hot, and where there is Si they also hinder any O from bonding to C or H. The density is an input. So fast a quench leaves far more dangling bonds than a real film has, and the composition may really crystallise or unmix.", "cell": "Number 1 of 3. One cell's values scatter about the glass's.", "atoms_in_the_cell": {"C": 59, "H": 8, "N": 12, "Si": 29}, "structure": {"method": "A learned potential's quench, last relaxed in r²SCAN+rVV10 by our DFT code.", "cubic_cell_side_angstrom": 11.038, "positions_angstrom": {"C": [[0.29, 0.44, 7.05], [4.85, 0.99, 4.94], [3.55, 6.51, 0.57], [8.07, 5.71, 10.39], [4.79, 10.69, 1.72], [9.67, 6.93, 1.9], [2.02, 6.35, 8.08], [3.88, 4.01, 6.95], [7.23, 0.54, 1.76], [8.75, 4.39, 4.36], [1.14, 6.58, 9.1], [1.16, 3.61, 8.67], [7.7, 10.38, 5.23], [4.14, 9.73, 0.71], [9.16, 3.68, 10.06], [3.02, 9.27, 1.57], [1.1, 8.5, 2.54], [2.08, 8.23, 1.5], [2.93, 4.07, 0.1], [2.81, 9.98, 2.73], [5.82, 6.3, 0.15], [3.25, 3.01, 10.28], [4.64, 10.91, 4.21], [2.52, 1.3, 8.05], [6.24, 3.16, 3.32], [9.43, 7.4, 9.26], [6.45, 0.46, 9.84], [0.76, 10.11, 4.48], [3.35, 1.45, 2.73], [6.44, 9.75, 5.53], [5.97, 3.77, 0.01], [5.25, 9.57, 4.59], [2.3, 6.96, 1.05], [7.26, 8.0, 10.26], [3.87, 10.99, 2.91], [6.23, 8.98, 10.54], [1.49, 4.18, 0.57], [8.19, 4.33, 10.82], [4.41, 2.61, 9.59], [6.72, 5.02, 6.03], [6.8, 1.79, 9.87], [5.68, 2.73, 10.16], [9.86, 4.74, 9.29], [10.44, 2.72, 2.17], [1.44, 0.94, 7.42], [3.84, 5.14, 0.29], [10.46, 5.84, 2.08], [6.04, 0.04, 1.71], [4.78, 7.25, 0.37], [5.78, 9.94, 6.86], [9.32, 1.98, 2.08], [8.46, 8.33, 9.61], [7.08, 6.67, 10.7], [6.36, 10.3, 10.12], [1.58, 9.54, 3.35], [9.15, 6.02, 9.55], [5.26, 5.0, 0.13], [5.04, 8.62, 0.21], [7.28, 3.57, 0.57]], "H": [[0.63, 0.15, 4.37], [6.04, 4.17, 2.91], [5.42, 8.96, 3.7], [8.64, 9.38, 9.4], [8.59, 6.82, 2.07], [3.75, 10.28, 10.88], [6.36, 9.74, 7.76], [7.12, 4.88, 7.06]], "N": [[0.24, 8.46, 7.09], [9.58, 6.3, 6.0], [0.26, 4.45, 4.4], [8.83, 10.15, 4.8], [0.87, 1.28, 10.81], [9.28, 0.59, 10.58], [1.36, 6.75, 5.37], [2.28, 1.76, 2.16], [10.21, 10.14, 1.21], [4.22, 7.12, 6.35], [0.36, 9.63, 9.65], [2.7, 9.12, 6.54]], "Si": [[10.12, 4.29, 3.11], [10.55, 3.76, 7.74], [10.38, 8.67, 2.1], [1.0, 2.37, 1.2], [9.0, 0.34, 1.24], [8.73, 1.89, 9.63], [4.56, 2.46, 3.85], [8.06, 6.08, 5.06], [7.27, 3.48, 4.88], [9.71, 1.51, 7.42], [1.79, 2.06, 9.57], [10.78, 7.47, 5.75], [10.14, 4.69, 5.64], [1.08, 9.83, 6.35], [10.85, 10.78, 10.67], [4.38, 8.88, 6.16], [4.91, 5.5, 6.11], [5.59, 0.85, 6.66], [0.64, 4.9, 9.93], [4.11, 2.23, 7.77], [1.66, 5.42, 4.24], [2.43, 4.57, 7.82], [7.46, 2.4, 2.04], [2.45, 7.38, 6.6], [10.13, 9.16, 4.31], [3.52, 4.22, 4.95], [0.07, 8.2, 8.86], [7.75, 1.4, 6.0], [1.28, 5.64, 1.83]]}}, "density": {"method": "It's an input.", "g_per_cm3": 2.1}, "pressure": {"method": "The static pressure at that density, in r²SCAN+rVV10 by our DFT code.", "known_error": "It was within 1.5 GPa of VASP's in 19 films. It depends on the quench, and isn't a prediction of a deposited film's stress.", "gpa": -1.4}, "thermal_conductivity": {"method": "Calculated by the harmonic theory of Allen and Feldman, in r²SCAN+rVV10 without spin, by our plane-wave PAW DFT code. That relaxed the cell's atoms again at its volume, to 0.003 eV/Å, and found its force constants by perturbation theory, at 500 eV and the k-point (¼, ¼, ¼). They were interpolated to 4×4×4 wavevectors. The long-ranged forces of the Born charges are left out in this cell, where the filled and empty levels at that k-point, which may be a defect's, lie within 0.5 eV, and the levels there are smeared by 0.05 eV. A mode's diffusivity sums its couplings to the others by the heat flux, and we gave that sum's delta function a Gaussian's standard deviation of 1.9 meV, which is four spacings of the lower half of the modes. The modes have Bose–Einstein statistics, and the structure is frozen at every temperature. Anharmonicity, the long free paths of sound waves, any electrons' heat and a film's interfaces are left out.", "known_error": "It failed its check, and can read far too low. For 17 films of silicon nitride, silicon and carbon at room temperature, it gave a median 0.7 of the measured value, and 0.4 to 1.0 for eight in ten. It told them apart no better than one constant does. Hydrogenated silicon came out at a third of the measured value, and a bulk diamond-like carbon at under a tenth. Three carbon films read 0.8 to 1.5 at room temperature, and 0.4 to 0.9 at 100 K.", "cautions": ["Some of these results are doubtful; see the notes after them."], "at_300_k_w_per_m_k": 0.968, "along_x_y_and_z_at_300_k_w_per_m_k": [1.14, 1.15, 0.615], "by_temperature_w_per_m_k": {"100 K": 0.408, "150 K": 0.622, "200 K": 0.778, "250 K": 0.888, "300 K": 0.968, "400 K": 1.07, "500 K": 1.13, "600 K": 1.17}, "notes_on_the_results": {"cautions": ["In this cell, halving or doubling the Gaussian changes the value at 100 K by 11%."]}}, "notes_on_the_results": {"remarks": ["3 of the 6 melts ended with crystallites or stacked layers, and are left out."]}, "run_times": ["r²SCAN+rVV10 relaxation, perturbation theory and Allen–Feldman sums in our DFT code (108 atoms): 640 s on 16 vCPUs (AMD EPYC)."]}